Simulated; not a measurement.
{"formula": "MnP2O7", "space_group": "P2_1/c", "property": "electric field gradients and quadrupole couplings", "method": {"name": "r²SCAN+U (U = 1.7 eV on Mn)", "program": "dft", "known_error": "In our tests on 74 crystals, none a known magnet or with a U, 83 quadrupole couplings lay typically 10% from the measured ones, but small ones can be far off, and in four salts with nearly degenerate d orbitals Fe's Mössbauer splittings were mostly 1.6 to 3 times too large."}, "notes": ["The gradients are for atoms at rest. Vzz is the tensor's principal value of largest size. A coupling is the size of eQVzz/h, for the isotope's tabulated quadrupole moment Q (Stone, IAEA, INDC(NDS)-0833, 2021). A site's number counts its element's sites in the structure's order.", "The gradients are those of the magnetic state, whose order, uneven filling of the orbitals or slight distortion can give a site a gradient or an asymmetry that the structure's symmetry forbids. Where it makes a site's atoms differ, the largest is given. An NQR line leaves out the hyperfine field of that order, which would split it.", "The remaining notes are on the crystal's structure and ground state.", "In our tests on oxides, the gap in r²SCAN with a U missed measured ones by 0.5 eV on average, and was about as often too wide as too narrow.", "r²SCAN+U can choose the wrong magnetic order, or give one to a crystal that really has none."], "caution": "Some of these results are doubtful; see the notes after them.", "values": {"sites": {"Mn": {"Vzz_1e21_V_per_m2": -0.82, "asymmetry": 0.97, "isotope": "55Mn", "quadrupole_coupling_size_MHz": 6.54, "highest_NQR_line_MHz": 1.74}, "P1": {"Vzz_1e21_V_per_m2": 4.26, "asymmetry": 0.22}, "P2": {"Vzz_1e21_V_per_m2": 3.79, "asymmetry": 0.25}, "O1": {"Vzz_1e21_V_per_m2": 11.6, "asymmetry": 0.43, "isotope": "17O", "quadrupole_coupling_size_MHz": 7.17, "highest_NQR_line_MHz": 2.08}, "O2": {"Vzz_1e21_V_per_m2": 10.9, "asymmetry": 0.56, "isotope": "17O", "quadrupole_coupling_size_MHz": 6.73, "highest_NQR_line_MHz": 1.91}, "O3": {"Vzz_1e21_V_per_m2": 11.5, "asymmetry": 0.49, "isotope": "17O", "quadrupole_coupling_size_MHz": 7.13, "highest_NQR_line_MHz": 2.05}, "O4": {"Vzz_1e21_V_per_m2": 11.4, "asymmetry": 0.32, "isotope": "17O", "quadrupole_coupling_size_MHz": 7.03, "highest_NQR_line_MHz": 2.07}, "O5": {"Vzz_1e21_V_per_m2": 13.7, "asymmetry": 0.4, "isotope": "17O", "quadrupole_coupling_size_MHz": 8.46, "highest_NQR_line_MHz": 2.46}, "O6": {"Vzz_1e21_V_per_m2": 11.3, "asymmetry": 0.38, "isotope": "17O", "quadrupole_coupling_size_MHz": 6.97, "highest_NQR_line_MHz": 2.04}, "O7": {"Vzz_1e21_V_per_m2": 12.3, "asymmetry": 0.28, "isotope": "17O", "quadrupole_coupling_size_MHz": 7.61, "highest_NQR_line_MHz": 2.25}}}, "structure": {"cell": {"a": 4.801, "b": 12.35, "c": 9.007, "beta": 120.79}, "sites": [["Mn", "4e", 0.1236, 0.1491, 0.3416], ["P", "4e", 0.2767, 0.6953, 0.5607], ["P", "4e", 0.3883, 0.0186, 0.6967], ["O", "4e", 0.0218, 0.1878, 0.1184], ["O", "4e", 0.1708, 0.533, 0.2554], ["O", "4e", 0.2066, 0.7391, 0.1808], ["O", "4e", 0.2105, 0.1076, 0.5643], ["O", "4e", 0.3326, 0.5737, 0.6325], ["O", "4e", 0.4153, 0.2307, 0.9336], ["O", "4e", 0.4631, 0.0629, 0.3666]], "relaxed_in": "r²SCAN+U (U = 1.7 eV on Mn)", "starting_structure": "a calculated one from the Materials Project"}, "ground_state": {"method": "r²SCAN+U", "program": "dft", "energy_above_hull_meV_per_atom": 0, "magnetic_order": "antiferromagnetic"}, "notes_on_the_results": {"notes": ["By Löwdin's projections, Mn's d orbitals hold 4.85 electrons, and dxy + dx²−y² − (dxz + dyz)/2 − dz² is +0.01, with z along the axis of Vzz. These counts move charge from anions to cations, so they compare only between sites with like neighbours, and to about 0.03 electron. A positive imbalance makes Vzz more positive, but uneven p orbitals, which aren't counted, often outweigh it.", "Where the asymmetry is near 1, Vzz's sign and axis say little."]}, "run_times": {"this_property": ["r²SCAN+U single point with electric field gradients (80 atoms, 48 k-points, spin-polarised): 1.7 min on 16 vCPUs (AMD EPYC).", "r²SCAN+U single point (80 atoms, 48 k-points, spin-polarised): 3.0 min on 16 vCPUs (AMD EPYC).", "Together these used 75 vCPU-minutes."]}}